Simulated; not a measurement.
{"formula": "Na2Ti2Sb2O", "space_group": "I4/mmm", "property": "the elastic constants, and the bulk, shear and Young's moduli, in HSE06+D3", "method": {"name": "small strains in HSE06, starting from the crystal as relaxed in HSE06+D3", "program": "dft", "run_in": "HSE06+D3", "as_run": ["There are no elastic constants in HSE06+D3. A strained cell's energy doesn't fit a stress that is linear in the strain, as happens near an instability. That was in r²SCAN+rVV10 at HSE06+D3's lattice, where the cells are first relaxed, so none was run in HSE06+D3."], "in_general": "The crystal is relaxed in HSE06, with D3 dispersion if its ground state is in HSE06+D3 or has layers, chains or molecules, and strained slightly along each independent direction, in its magnetic order. Each cell's atoms are relaxed on a coarse k-mesh, and r²SCAN's change of stress on a fine one corrects for that, except in magnetic, correlated or nearly gapless insulators. The moduli are Hill's means at 0 K. The DFT code relaxes the crystal and each strained cell's atoms, and gives the stresses. Our own scripts combine them and fit the constants."}, "values": {"bulk_modulus_in_HSE06+D3_in_GPa": null, "shear_modulus_in_HSE06+D3_in_GPa": null, "Young's_modulus_in_HSE06+D3_in_GPa": null}, "structure": {"cell": {"a": 4.095, "c": 15.907}, "sites": [["Na", "4e", 0, 0, 0.182], ["Ti", "4c", 0, 0.5, 0], ["Sb", "4e", 0, 0, 0.3755], ["O", "2a", 0, 0, 0]], "relaxed_in": "HSE06+D3", "starting_structure": "a measured one from the Crystallography Open Database"}, "notes_on_the_results": {"notes": ["There are no elastic constants in HSE06+D3. A strained cell's energy doesn't fit a stress that is linear in the strain, as happens near an instability. That was in r²SCAN+rVV10 at HSE06+D3's lattice, where the cells are first relaxed, so none was run in HSE06+D3."]}, "run_times": {"this_calculation": ["r²SCAN+rVV10 relaxation in a fixed cell for the elastic constants, 14 runs (28 atoms, 6×6×6 k-mesh, spin-polarised): from 5.2 min to 26 min (both of those: 5 steps) on 16 vCPUs, summing to 3.2 h."]}}